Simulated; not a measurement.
{"material": "amorphous Zr₇₈Si₂₂ oxide", "family": "amorphous high-κ oxides", "design": {"base": "Zr", "second": "Si", "second_percent": 22, "third": null, "third_percent": 0, "fourth": null, "fourth_percent": 0, "nitrogen": 0}, "nominal_atomic_percent": {"O": 66.67, "Si": 7.33, "Zr": 26.0}, "method": "One cell of this glass, which learned potentials quenched from the melt and DFT then relaxed. One cell's values scatter about the glass's. Springs kept the hot anions from pairing. So fast a quench leaves more disorder than a real glass has, and the composition may really crystallise or unmix. VASP then calculated the cells in r²SCAN+rVV10 at one k-point, without spin. A cell counts as relaxed if no force is over 0.15 eV/Å. A learned potential proposes how the ions follow a strain or a field, and directions in which it slides are pinned. That can leave one cell's modulus a fifth too high. The moduli are Voigt's averages, an upper bound. Neighbours are counted within 1.32 times the cation's usual distance to its three nearest anions, and their means are over the cations. The mean bond length averages each kind of bond's median. The formation energy is from the elements' crystals and molecules, whose runs had their own cutoff and k-meshes, with no correction. The electrons' responses are plain r²SCAN's. The spectrum is of independent electrons on a finer mesh, with the empty bands raised by HSE06's shift. Tauc's line is fitted where α is 30,000 to 200,000 per cm, and no gap is given where it ends well below the cells' lowest transitions. The index is at 633 nm, from ε∞ in a finite field, with that spectrum's dispersion.", "check_against_measurements": {"summary": "Against measurements on dense films and bulk glasses of oxides and oxynitrides, this method's mean error, and its root-mean-square error in a change, were: density 1% low and 5% (45 cases); Young's modulus 18% low and 21% (29 cases); index 1% high and 3% (34 cases); dielectric constant κ 3% low and 37% (76 cases); Tauc gap 13% low and 23% (31 cases, and 1 with no value). Over amorphous materials of all sorts, they were 1% high and 2% for 50 bond lengths, and 1% high and 13% for 53 coordination numbers. No formation energy or thermal conductivity was compared.", "properties": {"density": {"bar": "met", "least_change_taken_as_resolved": "12%"}, "Young's modulus": {"bar": "missed, with an error in a change of 21% (23% among films), against a bar of 11% and 64% for predicting no change", "least_change_taken_as_resolved": "26%"}, "refractive index": {"bar": "missed, with an error in a change of 4.1% among films, against a bar of 3.5% and 19% for predicting no change", "least_change_taken_as_resolved": "7%"}, "dielectric constant κ": {"bar": "missed, with an error in a change of 37% (45% among films), against a bar of 15% and 90% for predicting no change", "least_change_taken_as_resolved": "57%"}, "Tauc gap": {"bar": "missed, with an error in a change of 23%, against a bar of 9% and 39% for predicting no change", "least_change_taken_as_resolved": "26%"}, "mean bond length": {"bar": "missed, with an error in a change of 2.7% among films, against a bar of 2% and 22% for predicting no change", "least_change_taken_as_resolved": "4%"}, "mean coordination number": {"bar": "missed, with an error in a change of 13% (15% among films), against a bar of 10% and 69% for predicting no change", "least_change_taken_as_resolved": "17%"}}}, "known_limit": "In the comparison with measurements, five of nine films with much La or Zr had a calculated κ of 1.6 to 1.8 times the measured one, though two of LaLuO₃ had a third too little. So a rise in κ that comes from adding either may not be real.", "atoms_in_the_cell": {"O": 68, "Si": 8, "Zr": 26}, "density_g_per_cm3": 4.666, "youngs_modulus_gpa": 129.367, "mean_coordination": 5.647, "mean_bond_length_angstrom": 2.031, "formation_energy_ev_per_atom": -3.487, "bulk_modulus_gpa": 116.249, "shear_modulus_gpa": 49.207, "failures": [], "structure_from_the_learned_potential": {"cubic_cell_side_angstrom": 10.946, "positions_angstrom": {"O": [[4.249, 0.01, 4.576], [3.368, 6.833, 0.694], [4.829, 3.085, 4.148], [3.114, 9.531, 1.308], [2.42, 7.381, 8.568], [4.728, 6.082, 4.709], [5.705, 8.086, 6.222], [10.096, 2.813, 9.361], [6.412, 7.35, 0.759], [5.866, 6.912, 8.851], [8.028, 9.76, 1.123], [7.253, 9.151, 8.769], [3.466, 4.357, 1.956], [10.49, 10.615, 9.316], [5.084, 5.062, 10.802], [4.055, 5.093, 8.321], [7.359, 3.643, 8.563], [6.383, 4.996, 2.178], [3.103, 1.416, 6.446], [1.807, 3.282, 3.804], [1.759, 6.598, 5.976], [2.672, 3.741, 10.081], [8.666, 6.422, 2.109], [5.308, 10.773, 1.58], [3.186, 9.526, 7.21], [5.279, 2.916, 7.285], [0.682, 10.587, 1.551], [6.026, 0.089, 10.036], [0.868, 8.01, 2.04], [8.418, 3.869, 4.084], [1.263, 5.379, 0.842], [0.42, 2.65, 0.916], [2.832, 3.959, 6.099], [0.861, 10.85, 7.093], [9.25, 10.831, 4.978], [7.521, 2.0, 10.388], [6.689, 5.588, 6.271], [9.228, 8.539, 3.668], [4.54, 2.08, 9.619], [1.316, 2.596, 8.008], [2.502, 0.088, 9.625], [8.415, 1.156, 7.754], [2.533, 6.202, 3.172], [8.667, 6.739, 8.266], [1.022, 8.91, 10.627], [5.697, 0.197, 7.211], [7.507, 5.511, 10.571], [10.101, 5.186, 10.56], [2.717, 8.861, 4.089], [1.536, 0.818, 4.328], [7.69, 1.429, 2.83], [5.841, 2.466, 1.373], [10.826, 6.014, 3.296], [9.362, 0.924, 0.776], [9.464, 7.987, 0.036], [0.125, 7.717, 7.708], [0.38, 9.096, 5.073], [10.324, 1.946, 3.06], [10.397, 2.287, 6.034], [3.113, 1.523, 1.246], [7.272, 6.894, 4.256], [9.821, 6.262, 5.875], [8.796, 3.437, 1.323], [9.03, 8.676, 6.374], [5.917, 8.678, 3.301], [4.326, 8.906, 9.655], [6.965, 1.991, 5.15], [0.976, 5.238, 8.263]], "Si": [[9.69, 9.31, 5.019], [6.043, 6.772, 5.329], [6.314, 5.7, 0.747], [9.882, 2.277, 1.531], [2.646, 5.729, 1.609], [1.374, 6.619, 7.559], [1.544, 9.226, 1.19], [9.582, 7.321, 7.079]], "Zr": [[1.523, 1.738, 2.479], [6.049, 4.988, 7.976], [6.636, 3.184, 3.125], [4.004, 6.793, 9.736], [3.471, 4.611, 4.293], [7.73, 7.61, 9.811], [6.622, 1.578, 8.592], [2.315, 10.299, 5.58], [7.107, 0.715, 0.979], [3.31, 3.107, 8.153], [10.357, 1.284, 7.973], [8.968, 5.758, 4.117], [10.461, 6.492, 1.181], [8.917, 1.762, 4.668], [5.468, 9.214, 7.852], [5.099, 1.524, 5.697], [8.527, 3.779, 10.242], [7.601, 8.191, 2.419], [1.476, 2.442, 5.697], [10.051, 10.04, 0.195], [4.161, 10.783, 10.725], [1.176, 7.386, 4.189], [1.611, 9.646, 8.648], [4.348, 9.692, 3.039], [0.713, 4.048, 9.865], [4.177, 3.118, 0.448]]}}, "structure_relaxed_by_dft": {"cubic_cell_side_angstrom": 10.945, "positions_angstrom": {"O": [[4.251, 0.013, 4.578], [3.375, 6.842, 0.705], [4.822, 3.085, 4.159], [3.112, 9.541, 1.308], [2.42, 7.41, 8.554], [4.73, 6.083, 4.688], [5.718, 8.092, 6.201], [10.106, 2.798, 9.379], [6.403, 7.35, 0.755], [5.844, 6.929, 8.844], [8.031, 9.749, 1.111], [7.236, 9.154, 8.768], [3.464, 4.35, 1.957], [10.51, 10.612, 9.311], [5.075, 5.06, 10.796], [4.052, 5.104, 8.332], [7.385, 3.64, 8.533], [6.38, 4.987, 2.175], [3.104, 1.411, 6.455], [1.799, 3.287, 3.811], [1.759, 6.599, 5.976], [2.68, 3.741, 10.089], [8.653, 6.431, 2.099], [5.319, 10.758, 1.575], [3.212, 9.532, 7.204], [5.284, 2.921, 7.295], [0.683, 10.594, 1.555], [6.034, 0.096, 10.041], [0.863, 8.01, 2.039], [8.416, 3.859, 4.08], [1.266, 5.387, 0.835], [0.433, 2.656, 0.916], [2.837, 3.955, 6.116], [0.873, 10.838, 7.088], [9.255, 10.837, 4.987], [7.509, 2.024, 10.397], [6.674, 5.589, 6.278], [9.229, 8.546, 3.667], [4.537, 2.074, 9.623], [1.317, 2.586, 8.004], [2.497, 0.107, 9.628], [8.417, 1.152, 7.769], [2.524, 6.192, 3.177], [8.642, 6.733, 8.269], [1.031, 8.907, 10.628], [5.695, 0.2, 7.217], [7.49, 5.512, 10.551], [10.094, 5.189, 10.549], [2.711, 8.861, 4.079], [1.545, 0.819, 4.332], [7.711, 1.44, 2.819], [5.835, 2.452, 1.384], [10.82, 6.019, 3.284], [9.365, 0.925, 0.764], [9.476, 7.984, 0.016], [0.111, 7.695, 7.718], [0.381, 9.095, 5.079], [10.33, 1.937, 3.054], [10.401, 2.28, 6.041], [3.124, 1.515, 1.254], [7.278, 6.884, 4.25], [9.812, 6.241, 5.878], [8.811, 3.449, 1.315], [9.026, 8.662, 6.372], [5.916, 8.681, 3.318], [4.309, 8.918, 9.656], [6.954, 1.97, 5.126], [1.007, 5.237, 8.288]], "Si": [[9.689, 9.312, 5.025], [6.043, 6.769, 5.318], [6.308, 5.698, 0.745], [9.884, 2.276, 1.524], [2.649, 5.729, 1.613], [1.378, 6.617, 7.562], [1.545, 9.227, 1.195], [9.569, 7.304, 7.082]], "Zr": [[1.528, 1.736, 2.485], [6.056, 4.992, 7.993], [6.629, 3.175, 3.131], [3.991, 6.795, 9.736], [3.463, 4.607, 4.298], [7.72, 7.626, 9.819], [6.621, 1.58, 8.596], [2.308, 10.296, 5.584], [7.108, 0.714, 0.977], [3.305, 3.116, 8.153], [10.366, 1.28, 7.972], [8.973, 5.746, 4.109], [10.451, 6.491, 1.166], [8.918, 1.772, 4.668], [5.445, 9.206, 7.831], [5.091, 1.525, 5.703], [8.524, 3.784, 10.223], [7.594, 8.197, 2.426], [1.48, 2.441, 5.709], [10.053, 10.04, 0.19], [4.164, 10.785, 10.721], [1.174, 7.392, 4.184], [1.627, 9.646, 8.659], [4.345, 9.7, 3.04], [0.718, 4.041, 9.889], [4.182, 3.111, 0.447]]}}, "run_times": ["melt and quench on the learned potential PET-MAD-S 1.6 (with VASP's single points, to correct its pressure), 6 runs (99 to 102 atoms): 4,389 to 6,895 s each on 4 vCPUs (AMD EPYC, Intel Xeon).", "r²SCAN+rVV10 relaxation in VASP, 6 runs (99 to 102 atoms): 283 to 680 s each on 16 vCPUs (AMD EPYC, Intel Xeon).", "r²SCAN response to a field in VASP, 4 runs (99 to 102 atoms): 1,019 to 2,737 s each on 16 vCPUs (AMD EPYC, Intel Xeon).", "r²SCAN+rVV10 force constants in VASP, 4 runs (99 to 102 atoms): 545 to 965 s each on 16 vCPUs (AMD EPYC, Intel Xeon).", "r²SCAN+rVV10 elastic constants in VASP, 6 runs (99 to 102 atoms): 671 to 5,325 s each on 16 vCPUs (AMD EPYC, Intel Xeon).", "HSE06 levels in VASP, 4 runs (99 to 102 atoms): 140 to 299 s each on 16 vCPUs (AMD EPYC, Intel Xeon).", "r²SCAN optical spectrum in VASP, 4 runs (99 to 102 atoms): 771 to 959 s each on 16 vCPUs (AMD EPYC)."]}